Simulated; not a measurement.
{"material": "amorphous SiO₂/largely crystalline HfO₂ with an oxide layer of Sr", "family": "dipole layers between amorphous silica and largely crystalline hafnia", "design": {"dopant": "Sr", "codopant": null, "share": 50}, "added_cations_1e14_per_cm2": {"Sr": 7.26}, "method": "Learned potentials made this structure. NEP89 quenched the two films, and PET-MAD relaxed them, and then, with every mass set to 25 u, melted the middle of the stack at 5000 K, held it at 3200 K for 4.5 ps, cooled it to 1400 K in 9 ps and then to 100 K, and relaxed it. r²SCAN at 500 eV (PAW, Γ point, dipole correction) then relaxed it for up to 12 steps, towards 0.12 eV/Å. Atoms tagged 0 stayed where the potentials put them, and those tagged 2 moved as one body. The undoped stacks' and crystalline oxides' values were calculated beforehand in the DFT code, with the same PAW files. A threshold shift is the vacuum step of a blank, which is the same stack with a layer of HfO₂, less this stack's.", "check_against_measurements": "This method missed its check: for six elements, differences between mean shifts were 0.32 V off, where 0.25 was allowed and predicting no change gives 0.44. That supports a large change's direction, and not its size. The other quantities are unchecked. Measured with Sr alone, in other stacks: the most negative of five caps of unknown dose (Kirsch et al., Applied Physics Letters, 2008), whose shifts were 0.25 to 0.6 V in size (Sivasubramani et al., VLSI Symposium 2007).", "limits": "There is no silicon channel, gate metal or fixed charge, and the layer was put at the interface by hand. The potentials have no explicit long-range electrostatics. PET-MAD's energies favour large dipoles more than r²SCAN's do, so it probably exaggerates differences between layers. The slab's free faces can set its gap. The melt's height is fixed by an assumed volume for each oxide, which the added thickness mostly repeats.", "note": "This is one small glass. Its step scatters from glass to glass by 0.6 to 1.2 V, depending on the layer, so only the mean of many is a prediction. A state's shares are as the DFT code divides it among the atoms, and another division would give other shares.", "zero_of_the_shifts": "The blank only adds HfO₂ to HfO₂, which should shift nothing, yet its vacuum step lies 0.26 ± 0.05 V from that of the stack with no layer, for an unknown cause. So the zero of these shifts is unsure by about that much, and those from the blank were mostly more negative than the measured ones.", "threshold_shift_of_all_cells_V": {"mean": -1.185, "standard_error": 0.085, "cells": 127, "mean_from_the_stack_with_no_layer": -0.909}, "r2SCAN": {"vacuum_step_hafnia_less_silica_eV": -2.497, "slab_gap_eV": 2.555, "highest_filled_state_shares": {"O": 0.94, "Si": 0.04, "Hf": 0.0, "Sr": 0.01}, "lowest_empty_state_shares": {"O": 0.39, "Si": 0.0, "Hf": 0.61, "Sr": 0.0}, "threshold_shift_V": 1.352, "largest_force_left_eV_per_angstrom": 0.943, "dopants": {"Sr": {"effective_coordination_number": 5.08, "oxygen_bond_angstrom": 2.508, "share_of_its_oxygens_on_Si": 0.65, "share_of_its_oxygens_on_Hf": 0.45}}, "Si_O_Si_bridges": 41, "oxygens_on_one_Si": 14, "O_O_bonds": 0}, "structure_from_the_learned_potentials": {"cell_angstrom": [10.5, 10.5, 29.0], "elements": "O O O O O O O O O Si O O Si Si O Si Si Si O O O O O O O Si O O O O O Si O O O O O O O O O O Si Si Si O Si O O O Si O O O Si Si O O Si Si Si O Si O Si Si O O Si O Si Si O Hf O O Hf Hf Hf O O Hf Hf O O O O Hf O O O O Hf Hf Hf Hf Hf O O O O Hf Hf O O O Hf O Hf O O O Hf Hf O O Hf O O Hf O Hf O O O Hf Hf O O O O O O Hf O O O O O O O O O O Sr O Sr Sr O O Sr O O O O Sr O Sr Sr Sr", "tags": "0110111011010100010100100010011100100001110011011111110100010000010011112111221212211112112211111122211222221222112122222212122111112212221211111111111111111111", "positions_angstrom": [[2.528, 2.356, 7.718], [1.693, 9.714, 9.694], [8.966, 10.025, 10.857], [9.384, 2.866, 5.445], [4.928, 4.388, 12.211], [0.716, 6.128, 12.694], [0.971, 2.144, 13.97], [5.701, 1.542, 8.103], [3.945, 2.927, 10.129], [1.463, 8.11, 9.723], [9.777, 0.232, 5.715], [2.263, 7.368, 10.9], [1.121, 2.605, 8.492], [9.238, 8.277, 15.476], [4.651, 5.591, 5.175], [5.046, 5.304, 8.33], [5.757, 1.38, 6.49], [9.11, 9.015, 9.65], [10.267, 6.33, 7.531], [8.948, 8.948, 14.048], [6.161, 8.542, 7.833], [0.676, 4.146, 8.335], [2.843, 0.372, 14.37], [8.3, 8.687, 6.163], [2.06, 7.514, 8.316], [2.782, 2.344, 6.099], [3.742, 0.429, 10.629], [6.246, 7.569, 5.39], [6.214, 5.723, 7.298], [5.646, 9.246, 10.346], [10.356, 7.943, 9.932], [2.135, 6.18, 12.006], [2.756, 3.814, 5.412], [6.211, 10.37, 6.016], [6.1, 1.591, 10.509], [10.495, 1.789, 7.651], [9.468, 9.701, 8.169], [2.093, 6.323, 6.006], [4.251, 1.66, 5.877], [5.676, 0.286, 12.586], [1.394, 1.856, 9.924], [9.564, 6.718, 15.373], [6.706, 8.83, 6.336], [8.045, 3.649, 6.032], [2.139, 0.514, 10.505], [3.42, 6.404, 13.043], [3.29, 5.213, 5.994], [1.579, 0.466, 12.06], [2.458, 4.701, 11.331], [5.214, 6.647, 9.367], [5.021, 5.878, 13.023], [5.788, 4.03, 9.035], [6.136, 6.803, 12.364], [7.786, 7.934, 9.7], [1.117, 7.121, 7.045], [5.317, 0.21, 11.043], [1.428, 1.684, 5.451], [7.371, 4.934, 5.203], [9.78, 4.975, 8.297], [3.628, 3.623, 11.549], [6.162, 5.963, 5.692], [6.855, 2.518, 6.055], [9.676, 9.382, 6.599], [8.59, 4.231, 7.472], [10.389, 1.69, 6.019], [6.164, 8.036, 9.359], [3.717, 4.89, 7.524], [0.492, 8.458, 6.353], [2.198, 1.395, 13.262], [9.266, 5.15, 9.775], [5.368, 2.512, 9.385], [3.625, 9.91, 15.475], [3.533, 9.096, 23.825], [5.007, 3.395, 17.405], [1.705, 0.447, 18.129], [10.294, 9.145, 16.399], [1.784, 2.695, 23.394], [1.785, 7.944, 23.392], [10.343, 4.513, 18.11], [7.036, 6.655, 23.761], [8.208, 1.426, 14.951], [3.534, 5.28, 22.294], [5.285, 7.943, 23.393], [1.48, 5.739, 17.795], [5.308, 5.275, 17.87], [6.623, 3.367, 16.15], [5.374, 9.871, 18.44], [0.038, 0.03, 22.294], [9.895, 3.428, 16.436], [1.164, 3.122, 18.806], [0.032, 3.846, 23.818], [5.283, 9.41, 22.005], [2.023, 1.685, 19.698], [5.319, 1.033, 19.624], [5.255, 6.298, 19.56], [0.07, 9.66, 18.243], [8.209, 2.259, 16.64], [7.022, 5.41, 20.231], [0.035, 6.656, 23.761], [3.536, 1.406, 23.767], [1.785, 4.159, 22.003], [7.304, 9.281, 18.112], [3.309, 9.47, 18.194], [8.787, 9.414, 22.001], [1.787, 1.433, 21.813], [8.788, 6.685, 21.806], [8.784, 2.693, 23.387], [0.035, 9.098, 23.818], [8.718, 1.474, 19.722], [7.032, 3.844, 23.814], [5.281, 1.431, 21.807], [7.036, 1.404, 23.758], [8.542, 6.661, 19.659], [1.938, 6.576, 19.508], [5.284, 6.682, 21.809], [3.8, 7.548, 18.754], [5.283, 2.694, 23.388], [8.784, 4.163, 21.999], [8.79, 1.434, 21.805], [0.034, 5.279, 22.292], [1.787, 6.681, 21.809], [7.035, 0.028, 22.292], [6.733, 7.668, 19.124], [3.535, 3.847, 23.82], [4.759, 8.939, 14.984], [7.034, 5.28, 22.292], [3.535, 0.029, 22.298], [0.006, 5.706, 20.051], [7.151, 0.194, 20.182], [3.494, 5.429, 20.2], [3.91, 2.432, 19.046], [3.476, 0.096, 20.127], [1.787, 9.408, 22.001], [8.786, 7.946, 23.389], [6.51, 2.012, 18.354], [3.534, 6.654, 23.764], [0.035, 1.405, 23.764], [5.282, 4.161, 21.998], [1.476, 8.502, 19.059], [7.035, 9.096, 23.818], [3.902, 0.479, 16.69], [5.3, 5.609, 14.588], [8.926, 3.156, 18.875], [7.746, 8.456, 16.372], [10.338, 4.539, 14.192], [3.536, 3.689, 16.245], [6.539, 8.865, 13.532], [1.849, 2.088, 16.272], [3.278, 2.461, 12.666], [9.062, 8.587, 19.078], [7.4, 5.708, 15.747], [0.01, 0.553, 20.061], [2.671, 8.854, 16.377], [8.736, 0.467, 17.9], [8.158, 4.488, 13.551], [3.434, 6.38, 15.917], [8.776, 5.768, 17.969], [6.472, 2.838, 13.619], [9.606, 0.429, 12.948], [8.636, 6.199, 11.654]]}, "structure_after_r2SCAN": {"cell_angstrom": [10.5, 10.5, 29.0], "elements": "O O O O O O O O O Si O O Si Si O Si Si Si O O O O O O O Si O O O O O Si O O O O O O O O O O Si Si Si O Si O O O Si O O O Si Si O O Si Si Si O Si O Si Si O O Si O Si Si O Hf O O Hf Hf Hf O O Hf Hf O O O O Hf O O O O Hf Hf Hf Hf Hf O O O O Hf Hf O O O Hf O Hf O O O Hf Hf O O Hf O O Hf O Hf O O O Hf Hf O O O O O O Hf O O O O O O O O O O Sr O Sr Sr O O Sr O O O O Sr O Sr Sr Sr", "tags": "0110111011010100010100100010011100100001110011011111110100010000010011112111221212211112112211111122211222221222112122222212122111112212221211111111111111111111", "positions_angstrom": [[2.528, 2.356, 7.718], [1.609, 9.698, 9.608], [8.854, 9.982, 10.815], [9.384, 2.866, 5.445], [4.855, 4.405, 12.111], [0.673, 6.002, 12.736], [0.962, 1.768, 13.766], [5.701, 1.542, 8.103], [3.912, 2.927, 10.069], [1.407, 8.096, 9.693], [9.777, 0.232, 5.715], [2.151, 7.386, 10.925], [1.121, 2.605, 8.492], [9.104, 7.704, 15.118], [4.651, 5.591, 5.175], [5.046, 5.304, 8.33], [5.757, 1.38, 6.49], [9.064, 8.974, 9.607], [10.267, 6.33, 7.531], [8.902, 8.321, 13.642], [6.161, 8.542, 7.833], [0.676, 4.146, 8.335], [3.198, 0.452, 14.338], [8.3, 8.687, 6.163], [2.06, 7.514, 8.316], [2.782, 2.344, 6.099], [3.789, 0.403, 10.165], [6.246, 7.569, 5.39], [6.214, 5.723, 7.298], [5.67, 9.163, 10.337], [10.31, 7.927, 9.93], [2.041, 6.15, 11.97], [2.756, 3.814, 5.412], [6.211, 10.37, 6.016], [6.06, 1.569, 10.513], [10.495, 1.789, 7.651], [9.468, 9.701, 8.169], [2.093, 6.323, 6.006], [4.251, 1.66, 5.877], [5.336, 0.185, 12.467], [1.383, 1.835, 9.929], [9.479, 6.163, 15.148], [6.706, 8.83, 6.336], [8.045, 3.649, 6.032], [2.192, 0.473, 10.351], [3.332, 6.392, 12.976], [3.29, 5.213, 5.994], [1.922, 0.252, 11.964], [2.38, 4.708, 11.23], [5.194, 6.625, 9.377], [4.908, 5.826, 13.02], [5.787, 4.024, 9.038], [6.089, 6.748, 12.497], [7.782, 7.86, 9.653], [1.117, 7.121, 7.045], [5.23, 0.136, 10.887], [1.428, 1.684, 5.451], [7.371, 4.934, 5.203], [9.78, 4.975, 8.297], [3.559, 3.65, 11.455], [6.162, 5.963, 5.692], [6.855, 2.518, 6.055], [9.676, 9.382, 6.599], [8.59, 4.231, 7.472], [10.389, 1.69, 6.019], [6.17, 7.976, 9.325], [3.717, 4.89, 7.524], [0.492, 8.458, 6.353], [2.374, 1.266, 13.168], [9.289, 5.148, 9.783], [5.347, 2.508, 9.358], [3.976, 10.183, 15.581], [3.023, 8.646, 23.422], [4.553, 2.818, 16.874], [1.295, -0.087, 17.761], [10.098, 8.686, 16.016], [1.274, 2.246, 22.992], [1.275, 7.495, 22.989], [9.804, 3.997, 17.764], [6.526, 6.206, 23.358], [8.036, 0.884, 14.433], [3.023, 4.831, 21.891], [4.774, 7.494, 22.99], [0.992, 5.16, 17.426], [4.851, 4.657, 17.55], [6.166, 2.754, 15.61], [4.833, 9.302, 18.165], [-0.472, -0.419, 21.891], [9.371, 2.921, 16.076], [0.664, 2.574, 18.361], [-0.478, 3.396, 23.415], [4.773, 8.961, 21.602], [1.608, 1.25, 19.332], [4.82, 0.595, 19.135], [4.78, 5.783, 19.108], [-0.43, 9.208, 17.912], [7.759, 1.671, 16.135], [6.528, 5.0, 19.839], [-0.475, 6.207, 23.358], [3.026, 0.956, 23.364], [1.275, 3.71, 21.6], [6.744, 8.799, 17.45], [2.822, 8.885, 18.002], [8.277, 8.965, 21.598], [1.276, 0.984, 21.41], [8.278, 6.236, 21.404], [8.274, 2.244, 22.984], [-0.475, 8.648, 23.416], [8.151, 0.982, 19.3], [6.522, 3.394, 23.411], [4.771, 0.982, 21.404], [6.526, 0.955, 23.355], [8.016, 6.245, 19.22], [1.414, 6.017, 19.118], [4.774, 6.233, 21.406], [3.236, 6.934, 18.234], [4.773, 2.245, 22.985], [8.274, 3.713, 21.597], [8.28, 0.985, 21.402], [-0.476, 4.83, 21.89], [1.277, 6.232, 21.406], [6.525, -0.422, 21.889], [6.211, 7.135, 18.467], [3.024, 3.397, 23.417], [5.559, 9.789, 15.502], [6.523, 4.83, 21.889], [3.024, -0.421, 21.895], [-0.505, 5.23, 19.671], [6.596, -0.251, 19.819], [2.997, 4.976, 19.824], [3.426, 2.101, 18.91], [2.975, -0.397, 19.749], [1.277, 8.959, 21.598], [8.276, 7.497, 22.986], [6.167, 1.546, 18.007], [3.024, 6.205, 23.361], [-0.475, 0.955, 23.361], [4.772, 3.711, 21.595], [0.954, 7.959, 18.665], [6.525, 8.646, 23.415], [3.792, 0.778, 16.786], [5.018, 5.478, 14.587], [8.483, 2.737, 18.675], [7.569, 7.892, 15.873], [10.231, 4.125, 13.866], [3.03, 3.377, 15.852], [6.581, 8.921, 13.375], [1.393, 1.712, 16.084], [3.252, 2.486, 12.571], [8.5, 8.142, 18.593], [7.208, 5.175, 15.349], [-0.536, 0.039, 19.656], [3.068, 8.864, 16.004], [8.263, -0.022, 17.42], [8.036, 4.198, 13.271], [2.975, 5.811, 15.708], [8.304, 5.307, 17.585], [6.452, 2.475, 12.989], [9.858, -0.112, 12.846], [8.597, 6.203, 11.668]]}, "run_times": ["melt and quench of 2 cells with the learned potential PET-MAD, 64 runs (160 atoms): 2,060 to 5,392 s each on 4 vCPUs (AMD EPYC, Intel Xeon).", "r²SCAN relaxation, 127 runs (160 atoms): 83 to 706 s each on 16 vCPUs (AMD EPYC, Intel Xeon).", "HSE06 single point, 4 runs (160 atoms): 406 to 810 s each on 16 vCPUs (AMD EPYC, Intel Xeon)."]}